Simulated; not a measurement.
{"formula": "BaGe2O5", "space_group": "Cmce", "property": "point defect", "of": {"defect": "Al on Ge's site", "site": ["Ge", "8f", 0, 0.1721, 0.8176]}, "method": {"name": "HSE06 supercell at one k-point, with the atoms held where r²SCAN left them after a search in PBEsol, and corrected for its size", "program": "VASP 6.6.1, with our DFT code for the band gap and the permittivities, and pydefect 0.10.1 for the correction", "known_error": "Only two deep acceptors' levels were checked, which were 0.06 and 0.13 eV deeper than measured; it binds localised holes less deeply than our study in r²SCAN, by up to 2 eV in the widest gaps."}, "notes": ["Only the nearest neighbours are listed, so longer bonds may be left out.", "The remaining notes are on the crystal's structure and ground state.", "The measured crystal that matches it was made under high pressure, and may be only metastable at normal pressure.", "The gap in r²SCAN is typically 20 to 30% too narrow, by our tests."], "caution": "Some of these results are doubtful; see the notes after them.", "values": {"host_band_gap_eV": 3.91, "stable_charges": [0, -1], "further_charges_may_be_stable": true, "transition_levels": [{"charges": "0/-1", "above_valence_band_eV": 1.06, "below_conduction_band_eV": 2.85}]}, "structure": {"cell": {"a": 5.546, "b": 9.874, "c": 14.359}, "sites": [["Ba", "8f", 0, 0.1629, 0.0806], ["Ge", "8f", 0, -0.0041, 0.359], ["Ge", "8f", 0, 0.1721, 0.8176], ["O", "8e", 0.25, 0.2536, 0.25], ["O", "8f", 0, -0.0055, 0.2386], ["O", "8f", 0, 0.1676, 0.3989], ["O", "16g", 0.2437, 0.0903, 0.9063]], "relaxed_in": "r²SCAN", "starting_structure": "a measured one from the Crystallography Open Database"}, "ground_state": {"method": "r²SCAN", "program": "our DFT code", "energy_above_hull_meV_per_atom": 29, "magnetic_order": "none"}, "notes_on_the_results": {"notes": ["Charges from +1 to −1 were calculated, in a supercell of 96 atoms whose images lie 9.7 Å apart. There, at one mean-value k-point, away from Γ, VASP relaxed seven defect structures with PBEsol, and then, with r²SCAN, the best at each charge that the defect held. A relaxation stops, often at its first step in the second functional, once it is predicted to gain under 4 meV more in the first or 8 meV in the second, and that gain is counted. One that runs out of steps may have up to 50 meV left. The size correction (after Kumagai and Oba) uses a static permittivity of 11.1 to 14.9 by axis. Of two sites it is on the one that is lowest at a charge of −1, by 0.06 eV in PBEsol. Its other charges were started only there, and on another site its levels may differ.", "VASP then ran HSE06 on three of the defect's structures and on the perfect cell, with the atoms held. Those are the states that were stable in r²SCAN or might become so, and the hybrid hasn't tested any other charge. The valence-band top is the perfect cell's highest level, moved by r²SCAN's step from its k-point to the true top, and the gap of 3.9 eV is HSE06's by our DFT code.", "As the Fermi level rises through the gap, the defect's charge goes from 0 to −1. (0/−1) lies 1.06 eV above the valence-band top and 2.85 eV below the conduction-band bottom. No positive state was found to be stable in the gap (but no starting structure put a second hole into the first one's distortion).", "Counting from the valence-band top, the study from r²SCAN's energies, in the same gap, has (0/−1) at 1.52 eV. That study's energy at a charge of 0 isn't plain r²SCAN's, whose self-interaction tends to spread a carrier. The trapped hole's energy is taken from its orbital, as calculated in the same structure without that carrier.", "At a charge of −1, it has 6 O at 1.82 to 2.03 Å, where Ge had 6 O at 1.83 to 2.02 Å. At a charge of 0, with one unpaired electron and 66% of the atoms' spin on one O, it has 6 O at 1.82 to 2.04 Å, where Ge had 6 O at 1.83 to 2.02 Å.", "With self-interaction taken out, the study in r²SCAN traps a hole 1.52 eV from the valence-band top, at a charge of 0. Methods can differ by half an eV or more on such a carrier, even on one structure.", "At a charge of +1, r²SCAN's own state would be stable. It is left out, since this method can't put a further hole's energy on the same footing as the trapped first one's, so the defect may well turn positive.", "HSE06 often makes so wide a gap too narrow, by a few tenths of an eV or, in the widest, by over 2 eV, so levels may lie further from one edge or both than is given, and one just inside the true gap may be missed."]}, "run_times": {"this_property": ["Our DFT code, r²SCAN single point (32 atoms, 32 k-points): 18 s on 4 vCPUs (AMD EPYC).", "Our DFT code, HSE06 single point (32 atoms, 32 k-points): 2.7 min on 16 vCPUs (AMD EPYC).", "Our DFT code, r²SCAN single point with band energies (32 atoms, 54 k-points, bands at 4 k-points): 33 s on 4 vCPUs (AMD EPYC).", "Our DFT code, r²SCAN DFPT Γ-point phonons, permittivity and Born charges with their ground state (32 atoms, 50 k-points, further k-points of its own for the field's response): 3.4 min on 16 vCPUs (AMD EPYC).", "pydefect, finite-size charge corrections, 17 runs: 1 to 5 s each on 4 vCPUs (AMD EPYC), summing to 47 s.", "Its runs, timed or not, include those on the perfect crystal, and the semilocal search for the defect's structures."]}}